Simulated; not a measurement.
{"film": "amorphous In–Ga–Zn oxide (In:Ga:Zn = 1:1:2)", "defect": "one added H", "method": "Plane-wave PAW DFT in VASP 6.6.1, with the potentials In_d, Ga_d_GW, Zn, O and H, at 450 eV, in a periodic amorphous cell of about 72 metal atoms, made self-consistent at the one k-point (¼, ¼, ¼). Each run begins with a rough one in PBEsol, which in a charged cell gives a BRMIX warning, as it starts from neutral atoms. Every run is a single point at a structure that r²SCAN relaxed in our DFT code, in a cell that a learned potential had quenched. A defect's structure is a minimum from a search about one site. It needn't be the lowest there, nor its charge the stable one. The cell has one defect for about 100 O, and a uniform background cancels any charge. Its O are matched to the perfect film's by the least movement, which also names any vacant site, and a distance from the defect is from the nearest of that site and its H. r²SCAN and LAK are meta-GGAs, and HSE06 is a screened hybrid. A quadrupole coupling, as NMR sees it, is C_Q = eQV_zz/h, where V_zz is the largest principal value in size of the electric field gradient at the nucleus, with the atoms at rest and no spin. η is that tensor's asymmetry, from 0 to 1, and near 1 the sign of C_Q means little. Q is 2.85783 for ²H, −25.58 for ¹⁷O, 772 for ¹¹⁵In, 107 for ⁷¹Ga and 122 for ⁶⁷Zn, in mb (Pyykkö, Mol. Phys. 116, 1328, 2018), the last good to 8%. The cores are frozen, so their polarisation is left out. The atoms described are any H, any hydroxyl's O, the nearest metal to any H on metal and, where electrons are trapped, the nearby metal or pair of metals whose spheres gain most s electrons in r²SCAN. Beside an H, those must also match the metals that hold the electrons in our DFT code. If that leaves no O or no metal, the most changed one is added, which is that within 4 Å whose 1s level the defect moves most, up or down. In, Ga and Zn count as bonded to O within 2.65, 2.35 and 2.5 Å, and to H within 2.45, 2.2 and 2.25, and H to O within 1.3.", "film's_making": "The film is modelled by 8 cubic, periodic and stoichiometric cells of 162 atoms, with no surface and no hydrogen of their own. A learned potential cooled each from a melt, at 30 K/ps from 1,900 to 700 K, at no pressure. Most compositions were cooled more slowly, but those like this one then tend to crystallise. r²SCAN relaxed the cells to zero pressure, though a cube keeps a shear stress of about 1 GPa, and aged them: it put a vacancy (neutral, and +2) or a proton at each O, or a hydride beside each metal atom, relaxed, undid that and relaxed again, and kept any form that was over 0.04 eV lower with no O–O or metal–metal bond. A wider search can still find lower ones. A sputtered or ALD film isn't made so, and its structure may differ.", "known_errors": "Against PySCF's r²SCAN with all electrons in 11 small molecules, the gradients at In, Ga and Zn were on average 10 to 12% too small with the usual potentials, and 2 to 4% with semicore ones, which free the next s and p shells. With either they were about 4% too small at O, and 3% too large at H. In four cells of amorphous InGaZnO₄, semicore potentials raised In's by 10%, Ga's by 9% and Zn's by 4%. No value here is corrected for that. In five defects' cells with the usual potentials, a cutoff of 600 eV or four k-points moved an element's in r²SCAN by under 1% on average. No larger cell was tried, and no second code has repeated a film.", "lab_check": "Against seven measured couplings of Zn, Ga and O in crystalline oxides and hydroxides, r²SCAN's median miss was 20%, which misses our bar of 15%, LAK's 20% and HSE06's 18%. r²SCAN's were 20 to 26% too small at three Ga, 43% at the one Zn, and up to 17% too large at three O. With semicore potentials, which we tried afterwards, its median miss was 18%. We found none at In or H, or in a film.", "series": "Quadrupole couplings: added H atoms in amorphous In–Ga–Zn oxide (In:Ga:Zn = 1:1:2)", "cell": {"name": "cell 8, site 133", "atoms_with_no_defect": "In18 Ga18 Zn36 O90", "side_Å": 12.73, "film's_density_g/cm³": 5.67}, "charge": "+1", "hydrogen_is": "a hydroxyl", "atoms_within_4_Å_of_the_defect_or_described_below,_by_their_numbers_in_this_cell,_xyz_in_Å": "H 162: 0.00 0.00 0.00; O 82: 0.98 -0.21 -0.06; O 102: -1.52 0.59 0.19; Zn 43: 1.56 -0.16 -1.87; Zn 59: 2.06 1.07 1.14; Zn 47: -1.09 2.49 0.73; Ga 25: -2.49 -0.57 1.29; In 4: 1.86 -2.13 0.89; O 106: -1.14 -1.94 -1.95; Zn 65: -2.46 1.18 -1.40; O 80: 0.36 1.01 -3.05; O 107: 0.93 2.45 1.94; O 150: 2.26 -0.56 2.30; O 120: -1.59 -0.80 2.82; Zn 44: -1.07 -0.58 -3.37; O 133: -1.65 2.97 -1.32; O 75: 0.36 -3.11 1.96; O 104: -2.97 -2.17 0.52; Zn 61: 0.41 -3.13 -2.16; O 98: 3.60 -1.39 -0.24; O 136: 1.74 -1.78 -2.99; Ga 35: -2.78 -2.52 -1.32; O 151: 1.77 -3.48 -0.82", "about_this_form": ["The film doesn't go back once this defect is undone, so its changes include a lasting rearrangement."], "nuclei": [{"nucleus": "²H of atom 162", "is": "a hydroxyl's H", "neighbours_(and_how_many_O_each_metal_has)": "nearest O at 1.008 and 1.65 Å; its O has Zn at 1.90 Å (4 O), Zn at 2.06 Å (4 O), In at 2.32 Å (6 O)", "C_Q_MHz": {"r²SCAN": 0.177, "LAK": 0.176, "HSE06": 0.177}, "η": {"r²SCAN": 0.02, "LAK": 0.02, "HSE06": 0.02}}, {"nucleus": "¹⁷O of atom 82", "is": "a hydroxyl's O", "neighbours_(and_how_many_O_each_metal_has)": "Zn at 1.90 Å (4 O), Zn at 2.06 Å (4 O), In at 2.32 Å (6 O); H at 1.008 Å", "from_the_defect_Å": 1.01, "in_the_perfect_film": "Zn at 1.82 Å (4 O), Zn at 1.91 Å (4 O), In at 2.14 Å (6 O)", "moved_from_there_Å": 0.43, "in_the_perfect_film_in_r²SCAN": {"C_Q_MHz": 3.82, "η": 0.34}, "C_Q_MHz": {"r²SCAN": -3.83, "LAK": -3.99, "HSE06": -3.93}, "η": {"r²SCAN": 0.19, "LAK": 0.13, "HSE06": 0.2}}, {"nucleus": "⁶⁷Zn of atom 43", "is": "the most changed metal within 4 Å", "neighbours": "O at 1.90, 1.99, 2.04 and 2.04 Å; nearest metal Ga at 2.62 Å", "from_the_defect_Å": 2.44, "in_the_perfect_film": "O at 1.82, 1.99, 2.06 and 2.08 Å; nearest metal Zn at 2.66 Å", "moved_from_there_Å": 1.85, "in_the_perfect_film_in_r²SCAN": {"C_Q_MHz": -24.7, "η": 0.56}, "C_Q_MHz": {"r²SCAN": -20.7, "LAK": -20.8, "HSE06": -21.3}, "η": {"r²SCAN": 0.75, "LAK": 0.76, "HSE06": 0.72}}], "other_atoms_within_4_Å": {"columns": "the atom (and its neighbours), its distance from the defect in Å, C_Q in MHz in the perfect film in r²SCAN, the same here in r²SCAN, LAK and HSE06, and η here in r²SCAN", "rows": ["O 102 (GaZn2, was GaZn3) 1.65 -2.06 2.92 2.78 -3.02 0.99", "Zn 59 (4 O) 2.59 -21.9 18.0 18.4 18.4 0.81", "Zn 47 (5 O) 2.81 29.1 27.6 28.3 27.7 0.63", "Ga 25 (4 O) 2.86 -11.9 15.1 15.2 15.9 0.71", "In 4 (6 O) 2.97 175 232 230 245 0.13", "O 106 (GaZn2, was GaZn3) 2.98 -3.23 5.44 5.15 5.60 0.39", "Zn 65 (4 O) 3.07 -21.7 19.7 20.2 20.2 0.82", "O 80 (InGaZn2) 3.23 3.80 4.10 3.81 4.29 0.30", "O 107 (InGaZn2) 3.26 2.96 3.05 2.94 3.16 0.75", "O 150 (InZn3) 3.27 -0.80 -1.17 -1.20 -1.14 0.25", "O 120 (GaZn2) 3.33 4.77 4.95 4.53 5.18 0.26", "Zn 44 (4 O) 3.58 28.4 26.9 27.4 27.2 0.47", "O 133 (In2Zn2) 3.64 1.49 2.56 2.44 2.72 0.40", "O 75 (InGaZn) 3.69 5.37 5.37 4.91 5.63 0.49", "O 104 (Ga2Zn) 3.72 4.62 4.69 4.37 4.84 0.34", "Zn 61 (4 O) 3.82 11.3 20.3 20.7 20.7 0.71", "O 98 (In2Zn2) 3.87 -2.49 -1.85 -1.75 -1.90 0.16", "O 136 (In2Zn2, was In2Zn) 3.90 3.78 -1.90 -1.77 -2.07 0.70", "Ga 35 (4 O) 3.98 -7.7 11.4 11.6 11.8 0.86", "O 151 (In3Zn) 3.98 -1.41 1.80 1.68 1.84 0.47"]}, "run_times": ["r²SCAN ground state, with core levels and field gradients, in VASP, 2 runs (162 to 163 atoms): 522 to 724 s each on 16 vCPUs (AMD EPYC).", "LAK ground state, with core levels and field gradients, in VASP (163 atoms): 1,007 s on 16 vCPUs (AMD EPYC).", "HSE06 ground state, with core levels and field gradients, in VASP (163 atoms): 2,801 s on 16 vCPUs (AMD EPYC)."]}